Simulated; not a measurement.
{"formula": "Li2CdSn", "space_group": "F-43m", "property": "Bader charges", "method": {"name": "r²SCAN, with Bader's analysis of the density", "program": "our DFT code", "known_error": "In our tests on over 100 crystals, our DFT code's and VASP's mean charges of an element differed by 0.01 e in the median, and by about 0.3 e at most, in perchlorates, where our DFT code's match a calculation with all the electrons."}, "notes": ["A Bader charge is not an oxidation state: in a salt it's usually smaller, and in an alloy it also counts how the atoms share the space.", "Our own script averages the atoms' charges, and gives any maximum of the density on a bond between two like atoms of a non-metal or metalloid to those atoms.", "Electrons between the atoms, as in an electride, count as an atom's unless the density has a maximum there.", "The values leave out spin–orbit coupling."], "caution": "The crystal's structure or ground state is in some doubt; see the notes after the results.", "structure": {"cell": {"a": 6.768}, "sites": [["Li", "4a", 0, 0, 0], ["Li", "4c", 0.25, 0.25, 0.25], ["Cd", "4b", 0.5, 0.5, 0.5], ["Sn", "4d", 0.75, 0.75, 0.75]], "relaxed_in": "r²SCAN", "starting_structure": "a calculated one from the Materials Cloud three-dimensional crystals database, as copied in the data set Massive Atomic Diversity"}, "values": {"mean_charges_e": {"Li": 0.87, "Cd": -0.46, "Sn": -1.28}, "mean_basin_volumes_Å3": {"Li": 4.1, "Cd": 28.8, "Sn": 40.5}}, "ground_state": {"method": "r²SCAN", "program": "our DFT code", "energy_above_hull_meV_per_atom": 0, "magnetic_order": "none"}, "notes_on_the_results": {"notes": ["The remaining notes are on the crystal's structure and ground state.", "Learned potentials relaxed some other structures of this formula and put them higher, and DFT didn't calculate them, so one may still be lower.", "The ground state's bands, in r²SCAN, touch or overlap only slightly, and that functional can close a real gap."]}, "run_times": {"this_property": ["Our DFT code, r²SCAN single point with Bader charges (4 atoms, 14×14×14 k-mesh): 5 s on 4 vCPUs (AMD EPYC)."]}}